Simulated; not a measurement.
{"formula": "Ti4CO", "space_group": "I4_1md", "property": "electric field gradients and quadrupole couplings", "method": {"name": "r²SCAN", "program": "dft", "known_error": "In our tests on 74 crystals, 83 quadrupole couplings of various elements lay typically 10% from the measured ones, and within 25% four times in five, though small ones can be far off."}, "notes": ["The gradients are for atoms at rest. Vzz is the tensor's principal value of largest size. A coupling is the size of eQVzz/h, for the isotope's tabulated quadrupole moment Q (Stone, IAEA, INDC(NDS)-0833, 2021). A site's number counts its element's sites in the structure's order."], "caution": "Some of these results are doubtful; see the notes after them.", "structure": {"cell": {"a": 7.035, "c": 6.112}, "sites": [["Ti", "8b", 0, 0.203, 0], ["Ti", "8b", 0, 0.2043, 0.4949], ["C", "4a", 0, 0, 0.7427], ["O", "4a", 0, 0, 0.2525]], "relaxed_in": "r²SCAN", "starting_structure": "a calculated one from the Open Quantum Materials Database"}, "values": {"sites": {"Ti1": {"Vzz_1e21_V_per_m2": -6.97, "asymmetry": 0.47, "Vzz_axis": "at 24° to its shortest bond (to C)", "isotope": "49Ti", "quadrupole_coupling_size_MHz": 41.6, "highest_NQR_line_MHz": 8.72}, "Ti2": {"Vzz_1e21_V_per_m2": -4.21, "asymmetry": 0.54, "Vzz_axis": "towards a neighbouring C", "isotope": "49Ti", "quadrupole_coupling_size_MHz": 25.1, "highest_NQR_line_MHz": 5.22}, "C": {"Vzz_1e21_V_per_m2": 0.45, "asymmetry": 0.8}, "O": {"Vzz_1e21_V_per_m2": 0.12, "asymmetry": 0.11, "isotope": "17O", "quadrupole_coupling_size_MHz": 0.076, "highest_NQR_line_MHz": 0.023}}}, "ground_state": {"method": "r²SCAN", "program": "dft", "energy_above_hull_meV_per_atom": 2, "magnetic_order": "none"}, "notes_on_the_results": {"notes": ["At C and O, a coarser mesh of k-points may change the gradient by up to a quarter, or by 0.04 × 10²¹ V/m² where it is small.", "Where the asymmetry is near 1, Vzz's sign and axis say little."]}, "run_times": {"this_property": ["r²SCAN single point with electric field gradients (12 atoms, 11×11×11 k-mesh): 11 s on 16 vCPUs (AMD EPYC).", "r²SCAN single point with electric field gradients (12 atoms, 576 k-points): 18 s on 4 vCPUs (AMD EPYC).", "Together these used 4.1 vCPU-minutes."]}}